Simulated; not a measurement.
{"formula": "CdTe", "space_group": "F-43m", "property": "point defect", "of": {"defect": "Co on Cd's site"}, "method": {"name": "r²SCAN+rVV10 supercell at one k-point, searched from several starting structures in PBEsol, corrected for its size, and set against HSE06's band edges, with the energies of the states that are stable or nearly so from a larger supercell of 128 atoms", "program": "VASP 6.6.1, with our DFT code for the band edges and the permittivity, and pydefect 0.10.1 for the correction", "known_error": "Twenty-nine levels of Ti to Cu, nearly all in tetrahedral semiconductors, were 0.2 eV from measured ones on average, but both in gaps of over 3.5 eV were 0.8 too high; formation energies were 0.5 eV off for Schottky and Frenkel pairs, nearly all in halides, and a like calculation of neutral oxygen vacancies was 0.8 eV off; those tests had no larger supercell. This method failed a later check on 3d metals on a host atom's site, though it would have passed without the cases in Ge. It missed 8 of 35 measured levels, and we allowed at most a fifth. With each missed one put at a band edge, it was off by 19% of the gap on average, and a guess of mid-gap by 23%. That leaves out 10 more, which it hadn't been run for. Of the 19 in hosts other than Ge it missed 1, and was off by 10%, against that guess's 24%."}, "notes": ["Charges from +3 to −3 were calculated, in a supercell of 54 atoms whose images lie 13.8 Å apart. There, at one mean-value k-point, away from Γ, VASP relaxed 37 defect structures with PBEsol, and then, with r²SCAN+rVV10, the best at each charge that the defect held. A relaxation stops, often at its first step in the second functional, once it is predicted to gain under 4 meV more in the first or 8 meV in the second, and that gain is counted. One that runs out of steps may have up to 50 meV left. The size correction (after Kumagai and Oba) uses a static permittivity of 10.5.", "Where Co has a partly filled d or f shell, its levels are less sure, since r²SCAN misplaces such a shell.", "The remaining notes are on the crystal's structure and ground state.", "Without spin–orbit coupling, a narrow gap in r²SCAN+rVV10 of a compound of Sb, Te, Hg or Tl can be too wide as well as too narrow.", "With spin–orbit coupling a gap in r²SCAN+rVV10 is usually too narrow, so it needn't be nearer the real one than the gap without."], "caution": "Some of these results are doubtful; see the notes after them.", "structure": {"cell": {"a": 6.52}, "sites": [["Cd", "4a", 0, 0, 0], ["Te", "4c", 0.25, 0.25, 0.25]], "relaxed_in": "r²SCAN+rVV10", "starting_structure": "a measured one from the Crystallography Open Database"}, "values": {"host_band_gap_eV": 1.57, "stable_charges": [0, -1], "transition_levels": [{"charges": "0/-1", "above_valence_band_eV": 1.43, "below_conduction_band_eV": 0.14}], "formation_energy_with_fermi_level_at_valence_band_top_eV": {"0": 0.49, "-1": 1.92}, "formation_energy_with_fermi_level_in_mid_gap_eV": 0.49, "growth_for_these_energies": {"favours_the_defect": "most", "chemical_potentials_from_elements_at_0_K_eV": {"Co": 0.0, "Cd": -0.74}, "in_equilibrium_with": ["elemental Co", "solid CoTe₂ from the Materials Project"]}, "unpaired_electrons": {"0": 3, "-1": 2}}, "ground_state": {"method": "r²SCAN+rVV10", "program": "our DFT code", "energy_above_hull_meV_per_atom": 0, "magnetic_order": "none"}, "notes_on_the_results": {"notes": ["Aligned by the mean electrostatic potential, HSE06's valence-band top lies 0.22 eV below r²SCAN+rVV10's, and its conduction-band bottom 0.19 eV above r²SCAN+rVV10's, whose gap is 1.17 eV with the supercell's settings. These values leave out spin–orbit coupling, which narrows the ground state's gap by 0.26 eV. Unless it is said below, a deep level stays put while those edges move, so its depth changes by that edge's shift.", "With r²SCAN+rVV10, VASP also relaxed the states that are stable or nearly so in a larger supercell, of 128 atoms whose images lie 18.4 Å apart, and corrected them likewise. That changed their energies by −0.03 eV at 0 and +0.01 eV at −1. The results include those changes, while the structures and any other state's energy are the first cell's. Counting from the valence-band top, the first cell alone gave (0/−1) at 1.40 eV.", "At a charge of 0, with three unpaired electrons and 89% of the atoms' spin on one Co, it has 4 Te at 2.62 Å, where Cd had 4 Te at 2.82 Å. At a charge of −1, with two unpaired electrons and 96% of the atoms' spin on one Co, it has 4 Te at 2.58 to 2.61 Å, where Cd had 4 Te at 2.82 Å.", "These numbers aren't settled, and are only for information. With the Fermi level at the valence-band top, the formation energy came out at 2.13 eV at a charge of +3.", "With the Fermi level at the valence-band top, the formation energy is 4.78 eV at a charge of −2 and 7.95 eV at −3. By these runs those charges are never stable, and in a larger cell the defect may not keep them.", "The level (0/−1) lies inside r²SCAN's own conduction band, and would leave the gap if it moved with that edge to HSE06's. Only the nearest neighbours are listed, so longer bonds may be left out.", "The functionals r²SCAN+rVV10, HSE06 and DD-RSH-CAM disagree on whether this defect can turn negative (an acceptor level): in r²SCAN+rVV10 it is stable at a charge of 0 and −1; in HSE06 and DD-RSH-CAM at 0. A level counts here however deep it is, and needn't dope the crystal. Further charges may be stable in HSE06. No level has a value in two of them. These results aren't independent: each hybrid starts from r²SCAN+rVV10's structures and spins and tries no other charge, and r²SCAN+rVV10 takes HSE06's band edges."]}, "run_times": {"this_property": ["Our DFT code, r²SCAN single point, 2 runs (2 atoms): 2 s (5×5×5 k-mesh) and 3 s (8×8×8 k-mesh) on 4 vCPUs (Intel Xeon 6975P-C).", "Our DFT code, r²SCAN single point with band energies, 3 runs (2 atoms): from 3 s (7×7×7 k-mesh, bands at 4 k-points) to 5 s (5×5×5 k-mesh, bands at 2 k-points) on 4 vCPUs, summing to 12 s.", "Our DFT code, HSE06 single point (2 atoms, 6×6×6 k-mesh): 4 s on 16 vCPUs (AMD EPYC).", "Our DFT code, r²SCAN DFPT Γ-point phonons, permittivity and Born charges with their ground state (2 atoms, 7×7×7 k-mesh, 10×10×10 k-mesh for the density and further k-points of its own for the field's response): 36 s on 4 vCPUs (AMD EPYC).", "pydefect, finite-size charge corrections, 43 runs: 2 to 3 s each on 4 vCPUs, summing to 94 s.", "Its runs, timed or not, include those on the perfect crystal, and any on an element, but not those behind its hull of competing phases."]}}